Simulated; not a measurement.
{"material": "amorphous Si₃₇Hf₃₆Al₂₇ oxide", "family": "amorphous high-κ oxides", "design": {"base": "Al", "second": "Hf", "second_percent": 36, "third": "Si", "third_percent": 37, "fourth": null, "fourth_percent": 0, "nitrogen": 0}, "nominal_atomic_percent": {"Al": 9.42, "Hf": 12.57, "O": 65.1, "Si": 12.91}, "method": "One cell of this glass, which learned potentials quenched from the melt and DFT then relaxed. One cell's values scatter about the glass's. Springs kept the hot anions from pairing. So fast a quench leaves more disorder than a real glass has, and the composition may really crystallise or unmix. VASP then calculated the cells in r²SCAN+rVV10 at one k-point, without spin. A cell counts as relaxed if no force is over 0.15 eV/Å. A learned potential proposes how the ions follow a strain or a field, and directions in which it slides are pinned. That can leave one cell's modulus a fifth too high. The moduli are Voigt's averages, an upper bound. Neighbours are counted within 1.32 times the cation's usual distance to its three nearest anions, and their means are over the cations. The mean bond length averages each kind of bond's median. The formation energy is from the elements' crystals and molecules, whose runs had their own cutoff and k-meshes, with no correction. The electrons' responses are plain r²SCAN's. The spectrum is of independent electrons on a finer mesh, with the empty bands raised by HSE06's shift. Tauc's line is fitted where α is 30,000 to 200,000 per cm, and no gap is given where it ends well below the cells' lowest transitions. The index is at 633 nm, from ε∞ in a finite field, with that spectrum's dispersion.", "check_against_measurements": {"summary": "Against measurements on dense films and bulk glasses of oxides and oxynitrides, this method's mean error, and its root-mean-square error in a change, were: density 1% low and 5% (45 cases); Young's modulus 18% low and 21% (29 cases); index 1% high and 3% (34 cases); dielectric constant κ 3% low and 37% (76 cases); Tauc gap 13% low and 23% (31 cases, and 1 with no value). Over amorphous materials of all sorts, they were 1% high and 2% for 50 bond lengths, and 1% high and 13% for 53 coordination numbers. No formation energy or thermal conductivity was compared.", "properties": {"density": {"bar": "met", "least_change_taken_as_resolved": "12%"}, "Young's modulus": {"bar": "missed, with an error in a change of 21% (23% among films), against a bar of 11% and 64% for predicting no change", "least_change_taken_as_resolved": "26%"}, "refractive index": {"bar": "missed, with an error in a change of 4.1% among films, against a bar of 3.5% and 19% for predicting no change", "least_change_taken_as_resolved": "7%"}, "dielectric constant κ": {"bar": "missed, with an error in a change of 37% (45% among films), against a bar of 15% and 90% for predicting no change", "least_change_taken_as_resolved": "57%"}, "Tauc gap": {"bar": "missed, with an error in a change of 23%, against a bar of 9% and 39% for predicting no change", "least_change_taken_as_resolved": "26%"}, "mean bond length": {"bar": "missed, with an error in a change of 2.7% among films, against a bar of 2% and 22% for predicting no change", "least_change_taken_as_resolved": "4%"}, "mean coordination number": {"bar": "missed, with an error in a change of 13% (15% among films), against a bar of 10% and 69% for predicting no change", "least_change_taken_as_resolved": "17%"}}}, "atoms_in_the_cell": {"Al": 10, "Hf": 13, "O": 67, "Si": 13}, "density_g_per_cm3": 5.171, "youngs_modulus_gpa": 99.522, "mean_coordination": 4.861, "mean_bond_length_angstrom": 1.888, "formation_energy_ev_per_atom": -3.289, "bulk_modulus_gpa": 75.777, "shear_modulus_gpa": 38.842, "failures": [], "structure_from_the_learned_potential": {"cubic_cell_side_angstrom": 10.927, "positions_angstrom": {"Al": [[3.495, 1.865, 2.793], [8.502, 8.206, 10.288], [4.663, 5.201, 8.815], [3.434, 10.401, 1.195], [5.091, 9.914, 6.183], [9.033, 4.183, 4.133], [5.499, 10.299, 3.552], [7.623, 7.886, 2.129], [3.426, 6.481, 5.303], [10.458, 1.463, 4.905]], "Hf": [[2.493, 3.234, 8.713], [10.773, 3.187, 10.895], [5.262, 3.906, 5.31], [10.503, 1.228, 8.123], [1.51, 9.059, 10.192], [8.306, 9.326, 7.118], [2.712, 0.867, 5.781], [6.554, 2.312, 2.371], [5.509, 2.107, 7.733], [2.64, 6.873, 2.07], [7.834, 0.911, 9.829], [4.176, 10.656, 9.174], [1.573, 3.979, 4.971]], "O": [[5.769, 8.808, 4.813], [5.135, 6.817, 8.942], [2.32, 0.494, 2.219], [4.674, 0.401, 2.277], [1.449, 5.271, 3.079], [3.463, 4.7, 4.94], [2.378, 2.202, 4.204], [3.909, 5.579, 1.324], [9.257, 4.12, 9.967], [7.046, 6.962, 3.437], [1.511, 4.332, 10.274], [0.215, 1.815, 1.362], [4.348, 4.083, 10.105], [7.712, 7.269, 0.543], [6.954, 0.881, 0.862], [10.524, 3.256, 4.646], [9.141, 8.729, 2.393], [3.222, 8.778, 8.98], [9.865, 6.3, 6.349], [9.55, 2.909, 7.632], [1.476, 5.918, 5.832], [4.991, 10.044, 0.109], [8.75, 0.031, 8.239], [0.571, 1.154, 6.327], [3.82, 1.801, 8.944], [2.607, 10.745, 10.521], [2.884, 5.382, 8.502], [8.91, 0.97, 5.453], [0.374, 5.636, 8.379], [3.666, 7.495, 6.699], [8.084, 3.089, 3.18], [4.22, 10.702, 4.765], [3.444, 2.921, 1.4], [1.882, 9.934, 6.068], [6.028, 0.538, 8.963], [4.222, 2.333, 6.147], [9.721, 5.651, 3.513], [6.453, 9.381, 2.176], [5.351, 6.107, 5.243], [3.264, 7.345, 3.792], [0.047, 0.455, 3.616], [6.713, 2.344, 5.984], [7.649, 9.814, 10.637], [8.007, 5.163, 7.889], [0.96, 2.132, 9.265], [4.068, 0.114, 7.185], [5.219, 4.159, 7.512], [8.483, 8.129, 8.573], [0.683, 10.164, 8.518], [7.865, 4.802, 5.336], [0.403, 7.271, 2.02], [1.896, 3.268, 6.827], [5.431, 9.07, 7.753], [7.27, 2.735, 8.868], [1.696, 7.024, 10.384], [5.938, 3.747, 1.191], [10.578, 4.724, 1.226], [10.257, 8.439, 10.793], [5.029, 2.783, 3.613], [10.108, 9.452, 6.397], [2.771, 8.719, 1.159], [9.647, 1.527, 10.112], [6.78, 0.621, 3.851], [6.784, 10.675, 6.278], [0.897, 7.878, 7.456], [7.521, 7.324, 6.103], [0.404, 9.976, 1.392]], "Si": [[8.555, 3.781, 8.583], [1.588, 5.741, 9.458], [8.316, 5.867, 6.469], [4.339, 7.898, 8.082], [6.459, 10.221, 0.771], [0.699, 9.424, 7.002], [6.386, 7.275, 4.831], [7.345, 0.992, 5.337], [4.392, 4.099, 0.823], [10.433, 8.603, 1.508], [10.904, 5.651, 2.462], [0.425, 6.423, 6.955], [0.681, 0.523, 2.166]]}}, "structure_relaxed_by_dft": {"cubic_cell_side_angstrom": 10.895, "positions_angstrom": {"Al": [[3.492, 1.853, 2.789], [8.477, 8.159, 10.248], [4.669, 5.196, 8.793], [3.426, 10.371, 1.188], [5.038, 9.863, 6.168], [8.995, 4.172, 4.124], [5.488, 10.258, 3.539], [7.6, 7.837, 2.119], [3.396, 6.466, 5.304], [10.42, 1.461, 4.901]], "Hf": [[2.493, 3.237, 8.662], [10.769, 3.171, 10.86], [5.255, 3.905, 5.288], [10.468, 1.221, 8.102], [1.509, 9.034, 10.147], [8.226, 9.305, 7.108], [2.691, 0.84, 5.753], [6.53, 2.286, 2.358], [5.531, 2.128, 7.714], [2.634, 6.858, 2.065], [7.81, 0.909, 9.811], [4.154, 10.655, 9.155], [1.569, 3.974, 4.933]], "O": [[5.765, 8.79, 4.803], [5.144, 6.808, 8.948], [2.322, 0.48, 2.23], [4.678, 0.409, 2.261], [1.445, 5.271, 3.089], [3.457, 4.685, 4.921], [2.371, 2.2, 4.186], [3.885, 5.547, 1.311], [9.255, 4.122, 9.949], [7.021, 6.922, 3.428], [1.534, 4.317, 10.252], [0.223, 1.811, 1.373], [4.334, 4.053, 10.054], [7.702, 7.215, 0.539], [6.946, 0.859, 0.868], [10.481, 3.248, 4.632], [9.103, 8.708, 2.388], [3.23, 8.75, 8.97], [9.853, 6.265, 6.315], [9.526, 2.917, 7.598], [1.505, 5.932, 5.818], [4.971, 10.011, 0.105], [8.71, 0.034, 8.224], [0.574, 1.153, 6.311], [3.806, 1.79, 8.876], [2.586, 10.733, 10.498], [2.892, 5.394, 8.476], [8.88, 0.95, 5.46], [0.384, 5.6, 8.355], [3.693, 7.515, 6.677], [8.055, 3.069, 3.177], [4.203, 10.669, 4.734], [3.423, 2.893, 1.383], [1.827, 9.875, 5.977], [6.005, 0.556, 8.944], [4.223, 2.292, 6.147], [9.676, 5.643, 3.497], [6.426, 9.327, 2.168], [5.334, 6.087, 5.248], [3.272, 7.33, 3.782], [0.042, 0.445, 3.622], [6.711, 2.375, 5.955], [7.623, 9.762, 10.594], [7.983, 5.171, 7.88], [0.958, 2.141, 9.226], [3.952, 0.012, 7.169], [5.208, 4.162, 7.481], [8.465, 8.091, 8.536], [0.682, 10.159, 8.469], [7.827, 4.793, 5.325], [0.402, 7.258, 2.012], [1.885, 3.279, 6.787], [5.477, 9.046, 7.74], [7.265, 2.741, 8.856], [1.681, 7.005, 10.376], [5.921, 3.712, 1.166], [10.576, 4.707, 1.224], [10.227, 8.422, 10.752], [5.009, 2.773, 3.599], [10.034, 9.409, 6.381], [2.766, 8.695, 1.148], [9.627, 1.527, 10.088], [6.766, 0.615, 3.838], [6.708, 10.691, 6.284], [0.882, 7.865, 7.473], [7.503, 7.312, 6.087], [0.4, 9.956, 1.387]], "Si": [[8.545, 3.789, 8.565], [1.591, 5.727, 9.442], [8.298, 5.861, 6.455], [4.362, 7.893, 8.077], [6.441, 10.17, 0.766], [0.669, 9.397, 6.959], [6.366, 7.252, 4.821], [7.314, 1.002, 5.325], [4.372, 4.071, 0.805], [10.398, 8.586, 1.502], [10.869, 5.646, 2.457], [0.435, 6.409, 6.943], [0.685, 0.516, 2.176]]}}, "run_times": ["melt and quench on the learned potential PET-MAD-S 1.6 (with VASP's single points, to correct its pressure), 6 runs (98 to 103 atoms): 5,758 to 7,038 s each on 4 vCPUs (AMD EPYC).", "r²SCAN+rVV10 relaxation in VASP, 6 runs (98 to 103 atoms): 233 to 736 s each on 16 vCPUs (AMD EPYC, Intel Xeon).", "r²SCAN response to a field in VASP, 4 runs (98 to 103 atoms): 1,355 to 2,813 s each on 16 vCPUs (AMD EPYC).", "r²SCAN+rVV10 force constants in VASP, 4 runs (98 to 103 atoms): 444 to 897 s each on 16 vCPUs (AMD EPYC, Intel Xeon).", "r²SCAN+rVV10 elastic constants in VASP, 6 runs (98 to 103 atoms): 907 to 1,389 s each on 16 vCPUs (AMD EPYC).", "HSE06 levels in VASP, 4 runs (98 to 103 atoms): 114 to 464 s each on 16 vCPUs (AMD EPYC, Intel Xeon).", "r²SCAN optical spectrum in VASP, 4 runs (98 to 103 atoms): 543 to 1,031 s each on 16 vCPUs (AMD EPYC, Intel Xeon)."]}